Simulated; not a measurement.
{"step": "Mo(OH)* + H* → Mo* + H2O*", "face": "tetragonal MoSi₂(112)", "about": "Part of a network of reactions for the thermal atomic layer deposition of MoSi2 on itself. The slab was cut from the crystal at rev-vdW-DF2's lattice (a = 3.215, c = 7.867 Å), and is 8.3 Å thick, with its lowest 57% of atoms held and Si outermost. In rev-vdW-DF2 it had the lowest surface energy of 19 endings of 9 low-index faces that aren't polar, each in its smallest cell, at chemical potentials midway between those of the film's equilibria with its two neighbouring solids. In rev-vdW-DF2's tests of this slab with Cl, CO and an adatom, a finer k-mesh than the energies' moved an energy of adsorption by up to 0.02 eV (1.8%), a wider cell (where the site was the same) by 0.03 eV (2.3%), and more held layers by 0.09 eV (7.4%), where the percentages are of those energies' mean size. Its outer atoms shift off their symmetric places, in patterns that lie within 0.02 eV a cell of one another. The film is taken to be this form of the crystal, though it may grow in another, or be amorphous.", "method": "Plane-wave PAW DFT in our DFT code. rev-vdW-DF2 made the structures and vibrations, from starts that learned potentials proposed, and r²SCAN+rVV10, optB88-vdW and RPBE are single points on those structures. optB88-vdW is close kin to rev-vdW-DF2, so their agreement shows little, and RPBE has no dispersion, so it binds large fragments too weakly. A star marks what is adsorbed. Each fragment is alone in its cell on a clean face, where a film that grows is crowded and rough. Energies are electronic, with no zero-point energy unless they say so. The slab is Mo24Si60, with its lowest 48 atoms held, in a cell of 1.24 nm² by 25 Å, with a dipole correction. Its k-mesh is 2×2 shifted for structures and 3×3 for energies, which are extrapolated from a Gaussian smearing of 0.2 eV. Each energy had a search for lower electronic states. rev-vdW-DF2's also tested for a magnet, and the other methods have spin only where it found one. Wavenumbers are with the slab held still, so by the reduced mass the stretch of a bond to one of its atoms is too low, by up to about half where that atom is much the lighter. Reactants and products are each at their lowest found, and apart, from runs that aren't among those timed here. Atoms count as bonded within 1.22 times the sum of their covalent radii plus 0.1 Å, and hollows of different stacking aren't told apart.", "search": "The learned potential PET-MAD began 18 scans and 40 guesses with the bonds half made, and refined the lowest, which it also tried at 24 other places. Another learned potential climbed from 32 copies of the lowest tops. DFT tried 2 of the lowest paths, and a lower one may exist. Moves between sites and conformers are taken to be faster than the step. One calculator jumped between all these structures, which is the likely cause of any warning on its trajectory's energy.", "known_errors": ["Against 15 barriers of small molecules on Ru, Rh, Ir and NiAl, derived from measurements (three are those of functionals that match molecular beams, one of them RPBE), the mean absolute error was 0.41 eV (46% of the mean size) in rev-vdW-DF2, 0.50 (55%) in r²SCAN+rVV10, 0.35 (39%) in optB88-vdW and 0.16 (18%) in RPBE. On average rev-vdW-DF2 put the 7 from the gas 0.56 eV (77%) too low, the 5 splittings on the surface 0.29 eV (31%) too low and the 3 recombinations 0.28 eV (22%) too high. In rev-vdW-DF2, 29 differences between them of over 0.2 eV (0.87 on average) were 58% off, and 86% had the right sign. So rev-vdW-DF2 missed our pass mark (0.2 eV and 25%, with differences under 50% off and 85% right in sign). RPBE met it. Trends between faces are barely tested. No measured case had a halogen, a precursor or a large ligand, or was on Mo or a silicide.", "In all 26 whole reactions that were checked against tabulated enthalpies (of metal halides, carbonyls and RuO₄), all four methods put the way from the gaseous precursor to the film too far uphill, by a mean 1.6 to 1.9 eV a molecule (47% to 57% of the mean size). Their spread doesn't show this error, and how it's shared among the steps is unknown.", "A random 162 steps were searched again on PET-MAD alone, about three times as hard and from another seed. In rev-vdW-DF2 its top was over 0.1 eV lower (about 14% of a typical barrier) in 24, and that much higher in 11. Only 10 of the lower ones were converged saddles that lead to the products, and those were at most 0.5 eV lower.", "As a test of the program alone, VASP made r²SCAN+rVV10 single points on the same structures for 1099 steps of smaller fragments without spin. Its barriers differed from our DFT code's by a mean 0.004 eV (0.6% of their mean size), and by at most 0.03."], "outcome": "The top is a saddle that was converged on DFT's forces, with a negative curvature along its mode. DFT relaxations from its two sides gave the structures before and after it. Those could stop at 0.05 eV/Å, so either may be a shelf and no true minimum. It's the highest point of a path of several stages, not all of which DFT followed.", "top_above_the_reactants_eV": {"rev-vdW-DF2": 1.7, "r²SCAN+rVV10": 1.81, "optB88-vdW": 1.78, "RPBE": 1.72, "range": "0.11 eV, 6% of their mean size (0.11 eV without RPBE)"}, "reaction_energy_eV": {"rev-vdW-DF2": 1.6, "r²SCAN+rVV10": 1.67, "optB88-vdW": 1.68, "RPBE": 1.61, "range": "0.08 eV, 5% of their mean size (0.08 eV without RPBE)", "signs": "agree"}, "rates": {"about": "By transition-state theory, at kT/h over the highest in free energy of the top and the two sides, with no tunnelling, diffusion or count of equivalent paths. Where two fragments meet, a constant is per site, and is to be multiplied by both coverages. The adsorbate's atoms vibrate harmonically on a rigid slab, with imaginary modes and those under 50 cm⁻¹ raised to that, which understates the entropy of what is loosely bound.", "°C": [200, 300, 400], "forward": {"rev-vdW-DF2_zero_point_change_to_the_top_eV": -0.05, "rev-vdW-DF2_prefactor_over_the_top_at_300_°C_per_s": "3.7e+12", "log10_rate_constant_per_s": {"rev-vdW-DF2": [-5.0, -1.9, 0.2], "r²SCAN+rVV10": [-6.3, -3.0, -0.6], "optB88-vdW": [-5.9, -2.7, -0.4], "RPBE": [-5.3, -2.2, 0.0], "range": [1.3, 1.1, 0.8], "range_without_RPBE": [1.3, 1.1, 0.8]}}, "backward": {"rev-vdW-DF2_zero_point_change_to_the_top_eV": -0.17, "rev-vdW-DF2_prefactor_over_the_top_at_300_°C_per_s": "1.7e+12", "log10_rate_constant_per_s": {"rev-vdW-DF2": [13.0, 12.9, 12.8], "r²SCAN+rVV10": [12.5, 12.5, 12.4], "optB88-vdW": [13.0, 12.9, 12.8], "RPBE": [12.8, 12.7, 12.6], "range": [0.5, 0.4, 0.4], "range_without_RPBE": [0.5, 0.4, 0.4]}}}, "in_rev-vdW-DF2": {"apart": {"Mo(OH)*": "Mo to 2 Mo and 5 Si", "H*": "H to 1 Si", "Mo*": "Mo to 2 Mo and 5 Si", "H2O*": "O to 1 Si"}, "along_the_path": {"before": {"eV_against_the_top_on_the_structures_mesh": -1.09, "parting_Mo1–O2_Å": 1.94, "forming_O2–H4_Å": 2.6, "bonded": "Mo to 2 Mo and 5 Si; H to 1 Si"}, "top": {"eV_against_the_top_on_the_structures_mesh": 0.0, "parting_Mo1–O2_Å": 2.11, "forming_O2–H4_Å": 1.35, "bonded": "Mo to 2 Mo and 5 Si"}, "after": {"eV_against_the_top_on_the_structures_mesh": -0.61, "parting_Mo1–O2_Å": 2.28, "forming_O2–H4_Å": 0.97, "bonded": "Mo to 2 Mo and 5 Si"}}, "at_the_top": {"bonds_to_the_slab_Å": {"Mo1–Si(s)": [2.49, 2.51, 2.52, 2.53, 2.58], "Mo1–Mo(s)": [3.21, 3.27]}, "own_bonds_Å": {"Mo1–O2": 2.11, "O2–H3": 0.97, "Mo1–H4": 1.94}, "bader_charge_e": 0.04, "bader_charges_e": {"Mo1": 0.44, "O2": -1.07, "H3": 0.56, "H4": 0.11}, "work_function_eV": {"clean": 4.58, "with_it": 4.42}, "d_band_centre_of_the_bonded_atoms_when_clean_eV": -0.28, "largest_move_of_a_slab_atom_Å": 0.28, "wavenumbers_cm-1": "1287i 76 147 163 194 211 373 479 577 920 1359 3663", "structure_Å": "Mo1 0.00 0.00 0.79; O2 -0.12 -0.72 2.76; H3 -0.95 -1.10 3.08; H4 0.40 -1.56 1.85; Si(s) 0.04 0.10 -1.79; Mo(s) -0.74 2.52 -1.16; Mo(s) 2.46 -0.69 -1.16; Si(s) 1.57 1.64 -0.30; Si(s) -1.55 -1.53 -0.51; Si(s) -2.23 0.85 0.08; Si(s) 0.88 -2.26 0.12"}}, "run_times": ["a search for a fragment's poses with the learned potential PET-MAD (87 atoms): 224 s on 16 vCPUs (AMD EPYC).", "a search for a step's saddles with the learned potential PET-MAD (88 atoms): 1,944 s on 16 vCPUs (AMD EPYC).", "rev-vdW-DF2 search for a saddle and its ends in our DFT code, with the learned potential PET-MAD choosing the steps (88 atoms): 781 s on 16 vCPUs (AMD EPYC).", "rev-vdW-DF2 relaxation of a slab in our DFT code (84 atoms): 23 s on 16 vCPUs (AMD EPYC).", "rev-vdW-DF2 single point on a slab in our DFT code, with a search for lower electronic states, 3 runs (84 to 88 atoms): 16 to 265 s each on 16 vCPUs (AMD EPYC).", "r²SCAN+rVV10 single point on a slab in our DFT code, with a search for lower electronic states, 2 runs (84 to 88 atoms): 92 to 154 s each on 16 vCPUs (AMD EPYC).", "optB88-vdW single point on a slab in our DFT code, with a search for lower electronic states, 2 runs (84 to 88 atoms): 29 to 73 s each on 16 vCPUs (AMD EPYC).", "RPBE single point on a slab in our DFT code, with a search for lower electronic states, 2 runs (84 to 88 atoms): 41 to 50 s each on 16 vCPUs (AMD EPYC).", "searches for saddles and their ends with a learned potential, and not DFT (88 atoms): 38 s on one shared H100.", "rev-vdW-DF2 force constants of an adsorbate by finite differences in our DFT code (88 atoms): 530 s on 16 vCPUs (AMD EPYC)."]}